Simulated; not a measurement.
{"defect": "Al in place of Ti", "place": "1.0 Å from the electrode's outer plane at interface 1", "stack": "monoclinic ZrO₂(010) between TiN(001) electrodes with 5.5 more O per nm²", "series": ["The electrode's outermost Ti site at interface 1, in a stack of monoclinic ZrO₂(010) between TiN(001) electrodes with 5.5 more O per nm², by what takes it", "Al in place of Ti, in a stack of monoclinic ZrO₂(010) between TiN(001) electrodes with 5.5 more O per nm², by its depth"], "model": "The clean cell has 300 atoms and an area of 108 Å², with sides of 10.7 and 10.8 Å. It repeats the electrode and the oxide with no vacuum, so it's a shorted capacitor with two interfaces, whose outer planes of metal are 22.0 Å apart. The electrode is 5 atomic planes of rock-salt TiN(001). It's strained by +3.3% and −2.3% in the plane, to fit the oxide, which has r²SCAN's lattice. The oxide has 6 O atoms beyond its formula for each interface. From interface 1 to 2, its planes of 8 cations have 14, 16, 16, 16, 16, 16, 16 and 14 O atoms before, between and after them. The learned potential PET-MAD annealed its faces from 2200 K, with springs that kept the electrode whole and the layers from mixing. r²SCAN took the lowest of 3 such stacks, tried 14 local disturbances on it (none of the last round lowered it by over 0.06 eV), and relaxed its atoms and period. It is one model, and a real interface has many structures.", "method": "Plane-wave PAW DFT, with waves that fade out about a cutoff of 510 eV and end at 561, a shifted 2×2×1 k-mesh and 0.2 eV of Gaussian smearing, extrapolated to none. The meta-GGA r²SCAN relaxed all the atoms. The screened hybrid HSE06, the meta-GGA LAK and the GGA PBEsol are single points on its structures. Each functional's last run had a search for lower electronic states, and a free spin unless a note says otherwise. A hybrid gives the oxide the widest gap of these, and is the least suited to the metal. The learned potential PET-MAD relaxed 11 starts at this site. r²SCAN relaxed 2 of the resulting forms. Before r²SCAN's lowest form was chosen, another learned potential relaxed 64 distortions of the best so far, and r²SCAN relaxed 3 of the new forms that it gave. The lattice is the clean stack's. Every formation energy includes r²SCAN's step to a 4×4×1 mesh, which is +0.06 eV. The oxide's band edges are its bulk's in the same functional, lined up by the potential at its inner atoms. The cell is neutral, so any charge on the defect comes from the electrodes, whose Fermi level sets it. Every value is for this cell's 9.2 × 10¹³ defects per cm², with no correction to a lone defect. Inside the oxide that density favours smaller charges, lowers a positive defect's levels and raises a negative one's. No value has vibrations or temperature.", "known_errors": "Against 10 measured barriers for electrons, in stacks with stoichiometric interfaces, HSE06 was 1.34 eV off on average (42% of their size), mostly too low. That failed our check, as it did no better between like cases than predicting no change. Against 8 measured barriers for electrons, in stacks with oxidised interfaces, HSE06 was 0.80 eV off on average (25% of their size), mostly too low. That failed our check, as it did no better between like cases than predicting no change. A defect's shift of the barrier had the measured sign in 9 of 9 cases in HSE06, as a median over sites, though 7 of those medians were under 0.1 eV. No formation energy or size of a shift was checked. Where this model's barriers differ from a real gate's, a defect inside the oxide can take another charge there, and its energy differs by about its charge times that. In r²SCAN, doubling the cell's area (at one k-point) lowered the formation energies of charged defects inside the oxide by 0.07 to 0.21 eV in HfO₂ (four cases, averaging 3.5% of their mean size) and by 0.4 to 0.5 eV in SiO₂ (three, 23%). It moved two in amorphous Al₂O₃ by −0.1 and +0.7 eV, the second of which had rebuilt the small cell's glass, and two at an interface by up to 0.06 eV. A harder search, from other random starts, agreed within 0.02 eV in 22 of 23 sampled cases, and lowered one O vacancy in a glass by 1.4 eV (23%). Both used only PET-MAD. Further starts from another learned potential lowered 5 of 50 cases by over 0.1 eV, by a median of 0.4 eV (19%) and up to 4.8, and the method says whether this case had those. No search annealed, so a lower form can still be missed, above all in a glass.", "conventions": "A formation energy exchanges atoms with fcc Al and hcp Ti. A solid element has its r²SCAN structure and no spin, and a hybrid's energy for a metal is a doubtful zero. Edges and peaks count from the Fermi level, and the near atoms' places from the defect, with z rising through the oxide from interface 1 to 2. The barrier runs from the Fermi level to the oxide's conduction edge. The bands' shift fades towards a far electrode because the two are shorted. The barrier's shift follows that of the bands back to the nearer interface, and a positive one raises the electrode's effective work function.", "the_site_in_the_clean_stack_in_r²SCAN": [{"atom": "Ti112", "bonds_angstrom": ["O 1.82", "N 2.06", "N 2.15", "N 2.16", "N 2.18", "N 2.27"], "bader_charge": 2.05}], "electron_barrier_of_the_clean_interface_eV": {"HSE06": 1.68, "LAK": 1.42, "r²SCAN": 1.39, "PBEsol": 1.18}, "agreement_of_the_functionals": {"formation_energy": "the same sign in all, with a spread of 0.34 eV, or 22% of its mean size", "shift_of_the_barrier": "the same sign in all, with a spread of 0.02 eV"}, "relaxed_structure": {"r²SCAN": {"bonds_angstrom": {"Al301": {"O290": 1.71, "O121": 1.84, "N101": 1.9, "N100": 1.91}}, "new_bonds_between_host_atoms_angstrom": {"Zr135–O290": 2.74}, "largest_move_of_a_host_atom_angstrom": {"within 5 Å": 0.54, "beyond": 0.11}, "near_atoms_angstrom": {"Al301": [0.0, 0.0, 0.0], "O290": [0.5, -1.13, 1.18], "O121": [-0.69, 1.53, 0.75], "N101": [-1.43, -0.47, -1.16], "N100": [1.06, 1.15, -1.09], "Ti104": [-1.37, 1.89, -1.09], "O126": [-2.61, -0.04, 1.02], "Ti113": [-1.6, -2.62, -1.01], "Zr134": [-1.66, 1.11, 2.54], "Ti111": [3.08, 0.44, -0.96], "O125": [3.23, 0.12, 0.93], "Zr129": [2.28, -1.46, 2.01], "O293": [-1.79, -2.72, 0.92], "Ti103": [1.46, 3.01, -0.49], "N108": [0.34, -3.19, -1.12], "N107": [2.85, -1.48, -1.16], "N80": [0.65, -0.95, -3.23]}}}, "other_minima_without_the_electronic_search": {"r²SCAN": [{"eV_higher": 0.16, "bonded_to": "four O and one N"}, {"eV_higher": 0.2, "bonded_to": "three O and one N"}, {"eV_higher": 0.58, "bonded_to": "three O and one N"}]}, "electrons": {"HSE06": {"oxide_edges_nearest_the_defect_in_the_clean_stack_eV": {"valence": -3.53, "conduction": 1.68}, "bader_charges": {"Al301": 2.52, "O290": -1.51, "O121": -1.46, "N101": -1.85, "N100": -1.85}, "their_changes_from_the_clean_stack": {"O290": -0.28, "O121": -0.23, "N101": -0.19, "N100": -0.16}, "spin_on_the_near_atoms_muB": 0.03, "shift_of_the_oxide's_bands_eV_by_distance_from_that_interface": {"5 Å": -0.05, "8 Å": -0.04, "11 Å": -0.03, "14 Å": -0.02, "18 Å": 0.0}}, "LAK": {"oxide_edges_nearest_the_defect_in_the_clean_stack_eV": {"valence": -2.86, "conduction": 1.42}, "bader_charges": {"Al301": 2.54, "O290": -1.51, "O121": -1.46, "N101": -1.86, "N100": -1.86}, "their_changes_from_the_clean_stack": {"O290": -0.29, "O121": -0.23, "N101": -0.19, "N100": -0.16}, "spin_on_the_near_atoms_muB": 0.0, "shift_of_the_oxide's_bands_eV_by_distance_from_that_interface": {"5 Å": -0.05, "8 Å": -0.04, "11 Å": -0.03, "14 Å": -0.02, "18 Å": 0.0}}, "r²SCAN": {"oxide_edges_nearest_the_defect_in_the_clean_stack_eV": {"valence": -2.76, "conduction": 1.39}, "bader_charges": {"Al301": 2.53, "O290": -1.5, "O121": -1.44, "N101": -1.82, "N100": -1.82}, "their_changes_from_the_clean_stack": {"O290": -0.3, "O121": -0.24, "N101": -0.2, "N100": -0.17}, "spin_on_the_near_atoms_muB": 0.0, "shift_of_the_oxide's_bands_eV_by_distance_from_that_interface": {"5 Å": -0.04, "8 Å": -0.04, "11 Å": -0.03, "14 Å": -0.01, "18 Å": 0.0}}, "PBEsol": {"oxide_edges_nearest_the_defect_in_the_clean_stack_eV": {"valence": -2.41, "conduction": 1.18}, "bader_charges": {"Al301": 2.47, "O290": -1.45, "O121": -1.39, "N101": -1.73, "N100": -1.74}, "their_changes_from_the_clean_stack": {"O290": -0.31, "O121": -0.24, "N101": -0.21, "N100": -0.18}, "spin_on_the_near_atoms_muB": 0.0, "shift_of_the_oxide's_bands_eV_by_distance_from_that_interface": {"5 Å": -0.04, "8 Å": -0.03, "11 Å": -0.02, "14 Å": -0.01, "18 Å": 0.0}}}, "run_times": ["search of the defect's forms with the learned potential PET-MAD (300 atoms): 154 s on 16 vCPUs (Intel Xeon).", "relaxation with r²SCAN, 6 runs (300 atoms): 106 to 892 s each on 16 vCPUs (AMD EPYC, AMD EPYC 9755, Intel Xeon, Intel Xeon 6975P-C).", "single point with r²SCAN, 2 runs (300 atoms): 220 to 576 s each on 32 vCPUs (AMD EPYC).", "relaxations with a learned potential, and not DFT (300 atoms): 14 s on one shared H100.", "single point with r²SCAN, 2 runs (300 atoms): 20 to 46 s each on one H100.", "single point with HSE06 (300 atoms): 459 s on one H200.", "single point with HSE06 (300 atoms): 396 s on one H100.", "single point with LAK (300 atoms): 577 s on 32 vCPUs (AMD EPYC).", "single point with LAK (300 atoms): 48 s on one H100.", "single point with PBEsol (300 atoms): 418 s on 32 vCPUs (AMD EPYC).", "single point with PBEsol (300 atoms): 34 s on one H100."]}